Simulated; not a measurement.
{"formula": "Fe3Ni4Ir", "space_group": "C2/m", "property": "magnetic ground state among collinear orders", "method": {"name": "r²SCAN", "program": "dft", "known_error": "On metals of V to Ni other than oxides and halides in our tests, it told rightly whether a magnet has a net moment or is an antiferromagnet in 82 of 96, made strong magnets' net moments 14% too large on average, and gave moments to 13 of 22 that have no magnetic order. Its competing phases and elements may have used any of our builds. Put on one zero, their energies agreed within 0.13 meV per atom in nine of ten, but about one magnetic run in fifty ended in another state."}, "notes": ["The moments are spins alone, and a site's is that within a sphere whose radius is about 0.4 of its atom's shortest bond.", "A label such as Fe1 counts that element's sites, in the structure's order.", "The values with spin–orbit coupling rest on a further run, with no atom moved and the spins started along c. All the others leave it out.", "Moments that are too large can reverse the polarisation's sign, as they do in iron.", "r²SCAN puts the magnetic metals Cr, Fe and Co too low in energy beside many of their compounds, so one that has been made can seem unstable, most of all where that element is among its competing phases.", "In our tests r²SCAN made most magnetic metals' net moments too large, a few by over half. A weak moment can be several times too large, and even a large one may not be real.", "The magnetic orders were compared without spin–orbit coupling, which is strong on Ir, and can change which is lowest."], "caution": "Some of these results are doubtful; see the notes after them.", "structure": {"cell": {"a": 8.079, "b": 3.586, "c": 7.158, "beta": 116.43}, "sites": [["Fe", "2a", 0, 0, 0], ["Fe", "4i", 0.4968, 0, 0.2451], ["Ni", "4i", 0.2471, 0, 0.372], ["Ni", "4i", 0.2532, 0, 0.8774], ["Ir", "2c", 0, 0, 0.5]], "relaxed_in": "r²SCAN", "starting_structure": "a calculated one from the Alexandria database"}, "values": {"magnetic_order": "ferromagnetic", "kind_of_order_is_decided_in_this_method": true, "net_moment_μB_per_formula_unit": 12.44, "magnetisation_T": 1.56, "site_moments_μB": {"Fe1": 3.01, "Fe2": 3.07, "Ni1": 0.79, "Ni2": 0.8, "Ir": 0.73}, "spin_polarisation_at_fermi_level_percent": -38, "with_spin_orbit": {"sizes_of_spin_moments_μB": {"Fe": 3.04, "Ni": 0.78, "Ir": 0.68}, "net_spin_moment_μB_per_formula_unit": 12.36}, "without_it_on_the_same_k_points": {"sizes_of_spin_moments_μB": {"Fe": 3.05, "Ni": 0.8, "Ir": 0.74}, "net_spin_moment_μB_per_formula_unit": 12.48}, "list_of_orders": [{"order": "parallel spins", "energy_meV_per_magnetic_atom": 0}, {"order": "spins opposed in none of the Fe1–Fe2 pairs at 2.52 Å, none at 3.59 Å and all of the Fe2–Fe2 pairs at 3.63 Å", "energy_meV_per_magnetic_atom": 42}, {"order": "spins opposed in none of the Fe1–Fe2 pairs at 2.52 Å, all at 3.59 Å and all of the Fe2–Fe2 pairs at 3.63 Å", "energy_meV_per_magnetic_atom": 106}, {"order": "spins opposed in all of the Fe1–Fe2 pairs at 2.52 Å, all at 3.59 Å and none of the Fe2–Fe2 pairs at 3.63 Å", "energy_meV_per_magnetic_atom": 144}]}, "ground_state": {"method": "r²SCAN", "program": "dft", "energy_above_hull_meV_per_atom": 42}, "notes_on_the_results": {"notes": ["By their coarse meshes of k-points, the list's energies can be several meV off.", "The polarisation is averaged over about 0.1 eV, and is negative since it favours the minority spin.", "This is the lowest state found from 16 collinear starts. The list's distances and energies, per Fe or Ni atom, are from rougher runs with fewer k-points, on the structure relaxed from parallel spins. With the two compared states relaxed and with the full k-points, the best other state lies 41 meV per Fe or Ni atom higher. The list leaves out further states, from +116 up."]}}